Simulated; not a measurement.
{"formula": "Zr3TiO8", "space_group": "I-42m", "property": "point defect", "of": {"defect": "Al on Zr's site", "site": ["Zr", "4d", 0, 0.5, 0.25]}, "method": {"name": "HSE06 supercell at one k-point, with the atoms held where r²SCAN left them after a search in PBEsol, and corrected for its size", "program": "VASP 6.6.1, with our DFT code for the band gap and the permittivities, and pydefect 0.10.1 for the correction", "known_error": "Only two deep acceptors' levels were checked, which were 0.06 and 0.13 eV deeper than measured."}, "notes": ["This Al has no valence electron left to give once the defect's charge is −1, so at +1 the further holes are on the host's atoms, some of which may have formed a new bond. Only the nearest neighbours are listed, so longer bonds may be left out.", "In such a compound of Ti, HSE06's gap may be too wide as well as too narrow, and the levels' depths err with it.", "The remaining notes are on the crystal's structure and ground state.", "In a wide-gap oxide of Ti, V, Nb, Ta, Mo or W, the gap in r²SCAN is typically 0 to 15% below the measured edge of absorption, by our tests."], "caution": "Some of these results are doubtful; see the notes after them.", "structure": {"cell": {"a": 5.041, "c": 10.462}, "sites": [["Zr", "2a", 0, 0, 0], ["Zr", "4d", 0, 0.5, 0.25], ["Ti", "2b", 0, 0, 0.5], ["O", "8i", 0.2073, 0.2073, 0.1572], ["O", "8i", 0.2222, 0.2222, 0.4085]], "relaxed_in": "r²SCAN", "starting_structure": "a calculated one from the Materials Project"}, "values": {"host_band_gap_eV": 5.13, "stable_charges": [2, 1, -1], "transition_levels": [{"charges": "+2/+1", "above_valence_band_eV": 1.02, "below_conduction_band_eV": 4.11}, {"charges": "+1/-1", "above_valence_band_eV": 1.1, "below_conduction_band_eV": 4.03}]}, "ground_state": {"method": "r²SCAN", "program": "our DFT code", "energy_above_hull_meV_per_atom": 22, "magnetic_order": "none"}, "notes_on_the_results": {"notes": ["Charges from +3 to −1 were calculated, in a supercell of 60 atoms whose images lie 9.5 Å apart. There, at one mean-value k-point, away from Γ, VASP relaxed 14 defect structures with PBEsol, and then, with r²SCAN, the best at each charge that the defect held. A relaxation stops, often at its first step in the second functional, once it is predicted to gain under 4 meV more in the first or 8 meV in the second, and that gain is counted. One that runs out of steps may have up to 50 meV left. The size correction (after Kumagai and Oba) uses a static permittivity of 18 to 49 by axis. Of two sites it is on the one that is lowest at a charge of −1, by 1.72 eV in PBEsol. Its other charges were started only there, and on another site its levels may differ.", "VASP then ran HSE06 on four of the defect's structures and on the perfect cell, with the atoms held. Those are the states that were stable in r²SCAN or might become so, and the hybrid hasn't tested any other charge. The valence-band top is the perfect cell's highest level, moved by r²SCAN's step from its k-point to the true top, and the gap of 5.1 eV is HSE06's by our DFT code.", "As the Fermi level rises through the gap, the defect's charge goes from +2 to +1, then −1. (+2/+1) lies 1.02 eV above the valence-band top and 4.11 eV below the conduction-band bottom. (+1/−1) lies 1.10 eV above the valence-band top and 4.03 eV below the conduction-band bottom. It takes more than one electron at once (negative U), and there the charge 0 lies 0.47 eV higher.", "Counting from the valence-band top, the study from r²SCAN's energies, in the same gap, has (+2/−1) at 0.98 eV.", "At a charge of −1, it has 4 O at 1.81 Å, where Zr had 8 O at 2.05 to 2.44 Å (of which 4 O are now 2.71 Å away). At a charge of +1, it has 5 O at 1.79 to 2.00 Å, where Zr had 8 O at 2.05 to 2.44 Å (of which 3 O are now 2.69 to 2.92 Å away), and lies 0.5 Å off the site, and one O atom has moved 1.3 Å off its site. At a charge of +2, with one unpaired electron and 86% of the atoms' spin on two O, it has 5 O at 1.78 to 2.07 Å, where Zr had 8 O at 2.05 to 2.44 Å (of which 3 O are now 2.76 to 2.95 Å away), and lies 0.7 Å off the site, and one O atom has moved 1.2 Å off its site.", "At a charge of +2, HSE06 leaves a force of 1.2 eV/Å, net of any in the perfect cell, on an atom, so that state might gain up to some tenths of an eV by relaxing."]}, "run_times": {"this_property": ["Our DFT code, r²SCAN single point (12 atoms, 75 k-points): 4 s on 4 vCPUs (AMD EPYC 9R45).", "Our DFT code, HSE06 single point with band energies (12 atoms, 75 k-points, bands at 6 k-points): 58 s on 16 vCPUs (AMD EPYC).", "Our DFT code, r²SCAN single point with band energies (12 atoms, 147 k-points, bands at 4 k-points): 7 s on 4 vCPUs (AMD EPYC).", "Our DFT code, r²SCAN DFPT Γ-point phonons, permittivity and Born charges with their ground state (12 atoms, 75 k-points, further k-points of its own for the field's response): 16 s on 16 vCPUs (Intel Xeon).", "pydefect, finite-size charge corrections, 23 runs: 2 to 4 s each on 4 vCPUs (AMD EPYC), summing to 57 s.", "Its runs, timed or not, include those on the perfect crystal, and the semilocal search for the defect's structures."]}}